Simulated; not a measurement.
{"material": "amorphous Si₀.₆Hf₀.₄O₁.₄₅N₀.₃₆ on GaN", "family": "amorphous insulators on GaN and silicon carbide", "design": {"channel": "GaN", "host": "Si", "guest": "Hf", "share": 0.4, "nitrogen": 0.2}, "what": "one cell of amorphous Si₀.₆Hf₀.₄O₁.₄₅N₀.₃₆", "formula": "Hf16N14O59Si24", "method": "Quenched from the melt with the learned potential PET-MAD, which also gave the vibrations, and relaxed with its cell in r²SCAN (our DFT code). The gap with vibrations is from one snapshot, so its difference from the gap at rest is noisy. A gap is at Γ. It passes over one filled level for every 20 anions, and up to as many empty ones that are spread over fewer than ten atoms. The optical permittivity is from r²SCAN in VASP.", "check_against_measurements": {"summary": "Barriers for holes were compared with 18 photoemission values from three groups, mostly of simple oxides on GaN. A change of insulator within one group's values was 0.63 eV off, against 1.03 eV for predicting no change, but among the metal oxides alone it was hardly better than predicting no change. Barriers for electrons failed the same check (1.6 eV off, no better than no change), and oxynitrides, the interface's own dipole and the other properties are unchecked.", "properties": {"barrier for holes": {"bar": "missed, with an error in a change of 0.63 eV, where 0.5 was allowed and predicting no change gives 1.03", "least_change_taken_as_resolved": "0.65 eV"}}, "failed": {"barrier for electrons": "an error in a change of 1.63 eV, against a bar of 0.50 and 1.60 for predicting no change"}}, "known_limit": "Against 12 measured cases on GaN and SiC, ten of this method's conduction edges were within about 0.8 eV, as often high as low. MgO's was about 3 eV too low, and that of an oxide of Al and Ti 1.5 eV too high. So a change in the barrier for electrons between insulators was no better than predicting none.", "caveats": ["By our own rule, a cell is partly crystallised if its cations' strongest Bragg peak is over half a perfect crystal's. Glassy ones have 0.15 to 0.4 of it, and some lie between.", "The hybrid's gaps of these glasses can miss those of real films by about 2 eV either way. Silica's is 9.9 eV against a measured 8.9 (Afanas'ev and Stesmans, 2000), and MgO's barriers on GaN are 2.3 eV for holes and 0.1 for electrons, against a measured 1.2 and 2.8 (Supardan and colleagues, 2019)."], "quench_ps": 13.8, "partly_crystallised": false, "density_g_cm3": 4.564, "optical_permittivity_zz": 2.973, "gap_ev": {"r2scan": 4.15, "hse06": 5.118, "dielectric_dependent_pbe0": 6.632, "dielectric_dependent_pbe0_with_vibrations": 6.343}, "cations": {"Hf": {"anions_around": 5.312, "median_bond_angstrom": 2.072}, "Si": {"anions_around": 4.0, "median_bond_angstrom": 1.636}}, "largest_force_left_ev_angstrom": 0.026, "structure_from_learned_potential": {"lattice_angstrom": [[11.953, 0.0, 0.0], [0.0, 11.953, 0.0], [0.0, 0.0, 11.953]], "sites_fractional": [["O", 0.1011, 0.4725, 0.3689], ["O", 0.8734, 0.0316, 0.3111], ["O", 0.8989, 0.6494, 0.1823], ["Si", 0.4705, 0.7027, 0.2466], ["Hf", 0.1327, 0.875, 0.4211], ["O", 0.1097, 0.6814, 0.6693], ["N", 0.0406, 0.18, 0.8768], ["Si", 0.4615, 0.6986, 0.0094], ["Hf", 0.1364, 0.0672, 0.9884], ["N", 0.034, 0.9659, 0.8929], ["Hf", 0.9871, 0.6688, 0.5511], ["O", 0.3473, 0.7709, 0.9985], ["O", 0.0054, 0.3316, 0.7109], ["Hf", 0.72, 0.2271, 0.5635], ["Hf", 0.4898, 0.1546, 0.677], ["Hf", 0.43, 0.377, 0.4768], ["Si", 0.3002, 0.9741, 0.5716], ["O", 0.5512, 0.7792, 0.6961], ["Si", 0.4437, 0.458, 0.2616], ["O", 0.6651, 0.1401, 0.6916], ["N", 0.3413, 0.4731, 0.3579], ["O", 0.5125, 0.5729, 0.2549], ["Si", 0.9451, 0.3833, 0.6042], ["Si", 0.015, 0.0666, 0.7902], ["O", 0.129, 0.639, 0.204], ["N", 0.3324, 0.0856, 0.6512], ["O", 0.2122, 0.8677, 0.6031], ["Hf", 0.5715, 0.1968, 0.3008], ["O", 0.9297, 0.6346, 0.398], ["O", 0.9568, 0.5159, 0.5969], ["O", 0.7154, 0.665, 0.7735], ["N", 0.7516, 0.2472, 0.351], ["O", 0.1446, 0.2585, 0.3162], ["O", 0.7048, 0.1674, 0.9455], ["O", 0.9099, 0.0462, 0.709], ["Si", 0.24, 0.1264, 0.7535], ["Si", 0.7217, 0.1928, 0.0777], ["N", 0.2753, 0.0825, 0.8851], ["O", 0.4415, 0.5663, 0.9957], ["O", 0.7754, 0.3113, 0.1278], ["N", 0.7214, 0.9007, 0.2035], ["O", 0.0872, 0.1292, 0.1415], ["Hf", 0.2162, 0.7936, 0.1271], ["O", 0.0595, 0.748, 0.0477], ["O", 0.8934, 0.7442, 0.8614], ["O", 0.9988, 0.3209, 0.4923], ["N", 0.5271, 0.7438, 0.1249], ["O", 0.6512, 0.0602, 0.3638], ["Si", 0.0191, 0.6389, 0.1235], ["Si", 0.4026, 0.5628, 0.682], ["O", 0.5124, 0.7809, 0.348], ["O", 0.2415, 0.9419, 0.052], ["Si", 0.8077, 0.7644, 0.7618], ["O", 0.4104, 0.1585, 0.3148], ["O", 0.9381, 0.92, 0.1288], ["O", 0.4182, 0.9011, 0.5711], ["O", 0.5259, 0.3655, 0.326], ["Hf", 0.9379, 0.86, 0.9721], ["Hf", 0.6638, 0.0276, 0.8639], ["O", 0.8165, 0.0981, 0.5077], ["Hf", 0.6714, 0.8294, 0.3506], ["N", 0.3468, 0.6905, 0.645], ["O", 0.4065, 0.4088, 0.1404], ["Si", 0.3318, 0.3537, 0.793], ["N", 0.1731, 0.705, 0.4644], ["O", 0.3306, 0.7018, 0.2385], ["O", 0.2359, 0.5096, 0.035], ["O", 0.1515, 0.8639, 0.2601], ["O", 0.4424, 0.2967, 0.737], ["O", 0.0171, 0.5257, 0.0514], ["O", 0.734, 0.8836, 0.4903], ["Si", 0.8411, 0.6054, 0.3009], ["Si", 0.5849, 0.6862, 0.7883], ["Si", 0.3626, 0.4611, 0.0228], ["Si", 0.1181, 0.4433, 0.0184], ["N", 0.9618, 0.311, 0.2613], ["O", 0.8722, 0.756, 0.6404], ["Hf", 0.2154, 0.5898, 0.3411], ["Si", 0.8203, 0.3375, 0.2561], ["O", 0.124, 0.0702, 0.7045], ["Hf", 0.3839, 0.9536, 0.9241], ["O", 0.7695, 0.9119, 0.959], ["Hf", 0.2706, 0.1653, 0.3918], ["O", 0.4576, 0.4997, 0.5767], ["O", 0.3067, 0.2741, 0.5051], ["O", 0.3136, 0.4791, 0.7407], ["Hf", 0.8522, 0.9331, 0.5921], ["Si", 0.4223, 0.8123, 0.6752], ["O", 0.7315, 0.6793, 0.3242], ["Si", 0.0878, 0.2961, 0.8118], ["O", 0.9861, 0.873, 0.4999], ["N", 0.239, 0.0098, 0.4479], ["O", 0.5071, 0.0457, 0.7999], ["O", 0.1255, 0.3374, 0.1023], ["O", 0.7551, 0.8912, 0.7419], ["O", 0.3702, 0.8629, 0.7882], ["O", 0.5053, 0.5802, 0.7701], ["Si", 0.8359, 0.9827, 0.1866], ["O", 0.8091, 0.4709, 0.2889], ["O", 0.8135, 0.3496, 0.6084], ["O", 0.8086, 0.0988, 0.1211], ["Si", 0.7809, 0.1065, 0.3741], ["Si", 0.0464, 0.3517, 0.3712], ["Hf", 0.6424, 0.8565, 0.0596], ["O", 0.0991, 0.4051, 0.8925], ["O", 0.5532, 0.2469, 0.5237], ["O", 0.561, 0.7318, 0.9161], ["Si", 0.0707, 0.2507, 0.1898], ["O", 0.6023, 0.1849, 0.1437], ["N", 0.548, 0.9695, 0.9881], ["N", 0.2213, 0.2708, 0.7625], ["O", 0.3611, 0.3681, 0.9261], ["Si", 0.2155, 0.7273, 0.6031]]}, "structure_after_r2scan": {"lattice_angstrom": [[11.934, 0.069, 0.125], [0.069, 11.847, -0.009], [0.125, -0.009, 12.021]], "sites_fractional": [["O", 0.1017, 0.4738, 0.3696], ["O", 0.876, 0.0314, 0.3086], ["O", 0.8998, 0.6539, 0.1881], ["Si", 0.4735, 0.7043, 0.241], ["Hf", 0.1341, 0.8757, 0.4234], ["O", 0.1075, 0.6818, 0.6714], ["N", 0.0377, 0.1778, 0.8768], ["Si", 0.4641, 0.6977, 0.0037], ["Hf", 0.1323, 0.0645, 0.9877], ["N", 0.0354, 0.961, 0.8901], ["Hf", 0.9891, 0.6679, 0.5515], ["O", 0.3493, 0.7723, 0.9969], ["O", 0.0046, 0.3295, 0.7116], ["Hf", 0.7198, 0.23, 0.5626], ["Hf", 0.4911, 0.1509, 0.6774], ["Hf", 0.4273, 0.3741, 0.4735], ["Si", 0.3006, 0.9734, 0.5711], ["O", 0.5521, 0.7728, 0.6868], ["Si", 0.4461, 0.4592, 0.2594], ["O", 0.6669, 0.1401, 0.6894], ["N", 0.3421, 0.4731, 0.3559], ["O", 0.5163, 0.5738, 0.2554], ["Si", 0.9451, 0.3822, 0.6062], ["Si", 0.0149, 0.064, 0.79], ["O", 0.1297, 0.6388, 0.2052], ["N", 0.3348, 0.0843, 0.6509], ["O", 0.2119, 0.8678, 0.6029], ["Hf", 0.5722, 0.1945, 0.3054], ["O", 0.9261, 0.6349, 0.4023], ["O", 0.9588, 0.5153, 0.599], ["O", 0.7166, 0.6591, 0.7671], ["N", 0.7519, 0.2473, 0.353], ["O", 0.1425, 0.2581, 0.3142], ["O", 0.7054, 0.1722, 0.949], ["O", 0.9087, 0.043, 0.7126], ["Si", 0.2396, 0.1251, 0.7532], ["Si", 0.7236, 0.1969, 0.0802], ["N", 0.2723, 0.0791, 0.8837], ["O", 0.4414, 0.565, 0.9894], ["O", 0.7736, 0.3167, 0.1316], ["N", 0.7221, 0.9053, 0.2011], ["O", 0.0833, 0.1286, 0.1416], ["Hf", 0.2173, 0.7929, 0.1267], ["O", 0.061, 0.7463, 0.0484], ["O", 0.8876, 0.7408, 0.8635], ["O", 0.9995, 0.3203, 0.4928], ["N", 0.5305, 0.7402, 0.1173], ["O", 0.6551, 0.0557, 0.3664], ["Si", 0.02, 0.6394, 0.1275], ["Si", 0.4011, 0.5598, 0.683], ["O", 0.5112, 0.7892, 0.3381], ["O", 0.2398, 0.943, 0.0537], ["Si", 0.8059, 0.7619, 0.7625], ["O", 0.411, 0.158, 0.3201], ["O", 0.9409, 0.9214, 0.1242], ["O", 0.4187, 0.8978, 0.567], ["O", 0.5272, 0.3646, 0.3224], ["Hf", 0.9394, 0.856, 0.9703], ["Hf", 0.6656, 0.031, 0.8668], ["O", 0.8182, 0.0988, 0.5076], ["Hf", 0.668, 0.8419, 0.3524], ["N", 0.3456, 0.6886, 0.646], ["O", 0.4074, 0.4121, 0.1389], ["Si", 0.3308, 0.3518, 0.7958], ["N", 0.1731, 0.7036, 0.467], ["O", 0.3331, 0.7003, 0.2339], ["O", 0.2346, 0.51, 0.0325], ["O", 0.1558, 0.8627, 0.2635], ["O", 0.4419, 0.2938, 0.7374], ["O", 0.0153, 0.5242, 0.0576], ["O", 0.7328, 0.8846, 0.4941], ["Si", 0.8384, 0.6105, 0.3057], ["Si", 0.5854, 0.6818, 0.7809], ["Si", 0.3626, 0.4607, 0.0213], ["Si", 0.1173, 0.4427, 0.019], ["N", 0.9604, 0.3155, 0.2624], ["O", 0.875, 0.7575, 0.6432], ["Hf", 0.2166, 0.5906, 0.3401], ["Si", 0.8179, 0.3416, 0.2587], ["O", 0.1244, 0.0704, 0.7034], ["Hf", 0.3853, 0.953, 0.9221], ["O", 0.7718, 0.9165, 0.9593], ["Hf", 0.2676, 0.1666, 0.3924], ["O", 0.4516, 0.4944, 0.5755], ["O", 0.3011, 0.276, 0.5043], ["O", 0.3121, 0.4794, 0.747], ["Hf", 0.8498, 0.933, 0.5938], ["Si", 0.4231, 0.8097, 0.6716], ["O", 0.7299, 0.6894, 0.3274], ["Si", 0.0849, 0.2956, 0.8133], ["O", 0.9852, 0.8745, 0.4999], ["N", 0.2399, 0.0108, 0.4498], ["O", 0.5079, 0.0481, 0.8039], ["O", 0.1279, 0.336, 0.1023], ["O", 0.7496, 0.889, 0.745], ["O", 0.3743, 0.8637, 0.7854], ["O", 0.5074, 0.5744, 0.7645], ["Si", 0.8381, 0.9858, 0.1839], ["O", 0.8047, 0.4755, 0.2937], ["O", 0.8127, 0.3508, 0.6096], ["O", 0.8144, 0.1043, 0.1204], ["Si", 0.7838, 0.1062, 0.3753], ["Si", 0.0447, 0.3537, 0.371], ["Hf", 0.6454, 0.8581, 0.0595], ["O", 0.0943, 0.4049, 0.8948], ["O", 0.5527, 0.2447, 0.5198], ["O", 0.5597, 0.7314, 0.9067], ["Si", 0.0691, 0.2513, 0.19], ["O", 0.6052, 0.1836, 0.1495], ["N", 0.5495, 0.9709, 0.9883], ["N", 0.2203, 0.2707, 0.7652], ["O", 0.3612, 0.3636, 0.9279], ["Si", 0.2143, 0.7262, 0.605]]}, "run_times": ["r²SCAN and HSE06 on the channel's crystal in our DFT code (4 atoms): 11 s on 16 vCPUs (Intel Xeon).", "melt, quench and vibrations of the glass with PET-MAD, 6 runs (113 atoms): 1,573 to 2,464 s each on 4 vCPUs (AMD EPYC, Intel Xeon).", "r²SCAN relaxation of the glass in our DFT code, 6 runs (113 atoms): 252 to 396 s each on 16 vCPUs (AMD EPYC).", "levels of the glass in our DFT code, once with HSE06 and twice with dielectric-dependent PBE0, 6 runs (113 atoms): 564 to 727 s each on 16 vCPUs (AMD EPYC, Intel Xeon).", "melt and quench of the insulator on the channel with PET-MAD, 10 runs (289 atoms): 620 to 1,483 s each on 16 vCPUs (AMD EPYC, Intel Xeon).", "r²SCAN relaxation of the stack in our DFT code, 10 runs (379 atoms): 554 to 1,099 s each on 16 vCPUs (AMD EPYC, Intel Xeon)."]}